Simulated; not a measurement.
{"formula": "SrGe6N8", "space_group": "Imm2", "property": "piezoelectric response", "method": {"name": "r²SCAN, from the Berry phases and stresses of strained cells, the Born charges and the vibrations at Γ, at 0 K", "program": "dft", "known_error": "In our tests of r²SCAN on three crystals like wurtzite, d₃₃ was 2 to 20% from the measured one, and a soft crystal's coefficients, or those whose electrons' and atoms' parts largely cancel, can be much further off."}, "notes": ["The coefficients are the independent ones of one domain, in Voigt's notation, with x along a and y in the plane of a and b. e is for a held strain, and d for a free crystal. Both change sign in the inverted crystal.", "The remaining notes are on the crystal's structure and ground state.", "The gap in r²SCAN is typically 20 to 30% too narrow, by our tests."], "values": {"largest_longitudinal_e_C_per_m2": 1.89, "largest_longitudinal_d_pC_per_N": 10.1, "largest_shear_d_pC_per_N": 17.9, "size_of_hydrostatic_d_pC_per_N": 7.5, "largest_longitudinal_g_mV_m_per_N": 55.3, "largest_thickness_coupling_k2_percent": 9.0, "largest_shear_thickness_coupling_k2_percent": 11.5, "largest_clamped_film_e31f_C_per_m2": 1.05, "largest_harvesting_figure_GPa": 6.4, "e_C_per_m2": {"e15": -1.45, "e24": 0.06, "e31": -1.1, "e32": -0.11, "e33": -1.36}, "d_pC_per_N": {"d15": -17.9, "d24": 1.1, "d31": -5.6, "d32": 2.7, "d33": -4.7}, "elastic_constants_GPa": {"C11": 204, "C12": 79.3, "C13": 39.9, "C22": 228, "C23": 64.3, "C33": 280, "C44": 56.3, "C55": 80.8, "C66": 60.3}}, "structure": {"cell": {"a": 8.277, "b": 9.698, "c": 5.081}, "sites": [["Sr", "2a", 0, 0, 0], ["Ge", "4d", 0, 0.3754, 0.4875], ["Ge", "8e", 0.2054, 0.3406, -0.0003], ["N", "4c", 0.1989, 0, 0.5889], ["N", "4d", 0, 0.3088, 0.1457], ["N", "8e", 0.1871, 0.3096, 0.6407]], "relaxed_in": "r²SCAN", "starting_structure": "a guess, made by putting other elements into another crystal's structure, and relaxing or resizing it with learned potentials"}, "ground_state": {"method": "r²SCAN", "program": "dft", "energy_above_hull_meV_per_atom": 0, "magnetic_order": "none"}, "notes_on_the_results": {"notes": ["The longitudinal e is largest in size along (x, y, z) = (0.70, 0.00, 0.71), at −1.89 C/m². Of that, −0.21 comes from the electrons with the atoms held, and −1.68 from the atoms' shifts, to which the vibration at 55 cm⁻¹ (82% Sr, by kinetic energy) gives −1.00.", "A plate's most nearly longitudinal thickness vibration has a coupling k² of up to 9.0%, with the plate's normal along (x, y, z) = (0.73, 0.00, 0.69). Along it, the static permittivity with the cell held is 18.5, and the stiffness against stretching is 220 GPa. A shear thickness vibration's k² is up to 11.5%, with the normal along a. Its motion is along (x, y, z) = (0.00, 0.00, 1.00), with an e of 1.45 C/m² in size and a stiffness at zero field of 80.8 GPa. The static permittivity along that normal is 22.6.", "In a film that its substrate holds in the plane, the transverse coefficient e₃₁,f, which is the charge on its faces for a stretch in the plane, is up to 1.05 C/m² in size, with the film's normal along (x, y, z) = (0.89, 0.00, 0.45). With that normal, e₃₁,f is +1.05 C/m² for a stretch along (x, y, z) = (−0.45, 0.00, 0.89), against +0.46 for one across that. Of the +1.05, +0.62 comes from the electrons with the atoms held, and +0.43 from the atoms' shifts, to which the vibration at 55 cm⁻¹ (82% Sr, by kinetic energy) gives +1.46. The harvesting figure e₃₁,f²/ε is up to 6.4 GPa, with the normal along (x, y, z) = (0.00, 0.18, 0.98), where e₃₁,f is 0.91 C/m² in size and the film's relative permittivity is 14.7.", "In size, the largest longitudinal d is 10.1 pC/N, along (x, y, z) = (0.76, 0.00, 0.65). The largest voltage coefficient g of a plate with electrodes on its faces, which is d over the free crystal's permittivity, both along its normal, is 55.3 mV m/N, along (x, y, z) = (0.67, 0.00, 0.74). The largest shear coefficient of any cut is 17.9 pC/N in size, with the field along a, and the shear in a plane that contains the field. The hydrostatic coefficient, which is the polarisation that an equal pressure on all sides gives, is 7.5 pC/N in size. For a field along the polar axis, in whichever sense gives the larger result, the least of the three principal strain coefficients is −2.7 pC/N."]}, "run_times": {"this_property": ["r²SCAN DFPT Γ-point phonons, permittivity and Born charges with their ground state (15 atoms, 45 k-points, further k-points of its own for the field's response): 34 s on 16 vCPUs (AMD EPYC).", "r²SCAN single point with Berry-phase polarisation, 7 runs (15 atoms, 5×5×5 k-mesh): 33 to 43 s each on 4 vCPUs (Intel Xeon), summing to 4.6 min.", "Together these used 27 vCPU-minutes."]}}